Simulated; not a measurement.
{"formula": "CuGaTe2", "space_group": "I-42d", "property": "a first look at the mean thermal expansion and, from orthorhombic up, each axis's", "method": {"name": "quasi-harmonic phonons in a learned potential, starting from the crystal as relaxed in r²SCAN+rVV10", "program": "the learned potential PET-MAD", "settings": {"potential": "PET-MAD"}, "run_in": "PET-MAD", "by_quantity": ["bulk modulus: PET-MAD, Reuss's bound at 300 K, on a structure that the potential relaxed and DFT didn't", "Grüneisen parameter: PET-MAD, quasi-harmonic to first order, on a structure that the potential relaxed and DFT didn't, at 300 K", "heat capacity: PET-MAD, quasi-harmonic to first order, at constant pressure, on a structure that the potential relaxed and DFT didn't, at 300 K", "linear thermal expansion: PET-MAD, quasi-harmonic to first order, on a structure that the potential relaxed and DFT didn't, at 300 K; a mean over directions", "mean linear thermal expansion: PET-MAD, quasi-harmonic to first order, on a structure that the potential relaxed and DFT didn't; a mean over directions"], "in_general": "The potential, not DFT, relaxes the crystal, whose phonons are calculated with it pulled and pushed. Grüneisen's relation gives the expansion, at the volume of 0 K. A potential's phonons can change erratically with strain. Which axis expands most is often wrong. The potential gives the forces and stresses. Our own scripts relax the crystal and take its compliance and force constants by finite differences, phonopy interpolates those, and the scripts sum over the modes.", "caveats": ["This first-order formula was chosen here over the full quasi-harmonic one because it matched measured expansions better, and this crystal may have been among those compared."]}, "caution": "Some of these results are doubtful; see the notes after them.", "structure": {"cell": {"a": 6.002, "c": 11.954}, "sites": [["Cu", "4a", 0, 0, 0], ["Ga", "4b", 0, 0, 0.5], ["Te", "8d", 0.2382, 0.25, 0.125]], "relaxed_in": "r²SCAN+rVV10", "starting_structure": "a calculated one from the Materials Project"}, "values": {"mean_linear_thermal_expansion_at_300_K_by_a_learned_potential_in_10⁻⁶/K": 8.1, "mean_linear_thermal_expansion_from_300_to_1000_K_by_a_learned_potential_in_10⁻⁶/K": 8.5, "mean_Grüneisen_parameter_at_300_K_by_a_learned_potential": 0.85, "thermal_pressure_coefficient_at_300_K_by_a_learned_potential_in_MPa/K": 1.23, "Reuss_bulk_modulus_at_300_K_by_a_learned_potential_in_GPa": "49.8 (and 51.5 at 0 K without vibrations)", "heat_capacity_at_constant_pressure_at_300_K_by_a_learned_potential_in_J/(K·mol_of_atoms)": 24.2, "thermal_expansion_along_a_at_300_K_by_a_learned_potential_in_10⁻⁶/K": 10.1, "thermal_expansion_along_b_at_300_K_by_a_learned_potential_in_10⁻⁶/K": 10.1, "thermal_expansion_along_c_at_300_K_by_a_learned_potential_in_10⁻⁶/K": 4.1}, "notes_on_the_results": {"notes": ["Thermal expansion, quasi-harmonic to first order, in the learned potential PET-MAD, which learned r²SCAN. The potential itself relaxed the crystal, to 27.42 Å³ per atom, and every value here is for that structure, which DFT didn't relax. The phonons are on a dense mesh, with the crystal pulled and pushed a little. The axes are those of its cell in I-42d, with a = 6.04 and c = 12.03 Å. The values along them are very unsure: the length of our pulls alone can part two equivalent directions by 10 × 10⁻⁶/K, as it did when hcp Zr was treated as orthorhombic. It leaves out electrons, spins, defects, melting and other changes of phase, and any anharmonicity beyond the modes' shift with strain.", "At 300 K the mean linear coefficient is 8.1 × 10⁻⁶/K: 10.1 across c and 4.1 along c. The mean coefficient is 4.8 at 100 K, 7.5 at 200 K, 8.3 at 400 K, 8.4 at 500 K, 8.5 at 700 K, 8.6 at 1000 K and 8.6 at 1300 K, and averages 8.5 from 300 to 1000 K. The modes and the stiffness are kept as at 0 K, so a real crystal's coefficient usually rises further when hot.", "At 300 K the coefficient is the mean Grüneisen parameter, 0.85, times the heat capacity, 1.45 J/(K cm³), over three times the bulk modulus, 50.8 GPa by Reuss's bound, all at the volume that zero-point motion gives at 0 K. The first two multiply to the thermal pressure coefficient, by which the pressure rises at fixed volume: 1.23 MPa/K.", "The lowest third of the modes, at 58 cm⁻¹ on average and with 59% of their kinetic energy on Te, have a Grüneisen parameter of −0.61, and add −2.0 × 10⁻⁶/K to the mean coefficient. For the middle third (138 cm⁻¹, 54% on Te) those are 1.58 and 5.0, and for the highest (189 cm⁻¹, 49% on Ga) 1.65 and 5.1.", "Modes with a negative Grüneisen parameter, which stiffen as the crystal swells, take 2.1 × 10⁻⁶/K from the mean coefficient, which is 21% of what the rest adds. They lie at 56 cm⁻¹ on average, with 59% of their kinetic energy on Te.", "If the cell were held, the thermal pressure would grow by 1.29 across c and 1.12 along c, in MPa/K. The compliances that turn that into strain, at the volume of 0 K, are S₁₁ + S₁₂ = 15.9, S₁₃ = −9.35 and S₃₃ = 25.3 per TPa.", "Zero-point motion changes the static crystal's volume by +0.36%, and warming to 300 K by a further +0.47%. That takes the bulk modulus from the static crystal's 51.5 GPa to 49.8. The heat capacity at 300 K is 24.0 J/(K·mol of atoms) at constant volume, and 24.2 at constant pressure."], "on_the_method": {"caveats": ["The phonons are on a dense mesh, with the crystal pulled and pushed a little. The axes are those of its cell in I-42d, with a = 6.04 and c = 12.03 Å. The values along them are very unsure: the length of our pulls alone can part two equivalent directions by 10 × 10⁻⁶/K, as it did when hcp Zr was treated as orthorhombic. It leaves out electrons, spins, defects, melting and other changes of phase, and any anharmonicity beyond the modes' shift with strain."]}}, "run_times": {"this_calculation": ["The learned potential PET-MAD, relaxation (8 atoms): 23 s on 4 vCPUs (Intel Xeon).", "The learned potential PET-MAD, relaxation, and quasi-harmonic phonons in supercells (8-atom unit cell): 1.7 min on 4 vCPUs (Intel Xeon).", "Together these used 8.5 vCPU-minutes."]}}